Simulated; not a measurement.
{"formula": "Zr6PtO", "space_group": "P-1", "property": "electric field gradients and quadrupole couplings", "method": {"name": "r²SCAN", "program": "dft", "known_error": "In our tests on 74 crystals, 83 quadrupole couplings of various elements lay typically 10% from the measured ones, and within 25% four times in five, though small ones can be far off."}, "notes": ["The gradients are for atoms at rest. Vzz is the tensor's principal value of largest size. A coupling is the size of eQVzz/h, for the isotope's tabulated quadrupole moment Q (Stone, IAEA, INDC(NDS)-0833, 2021). A site's number counts its element's sites in the structure's order.", "Spin–orbit coupling is left out, which can move the gradients at and beside Pt. In our tests it moved some heavy elements' by next to nothing, and Bi's in Bi₂Se₃ by over half."], "caution": "Some of these results are doubtful; see the notes after them.", "values": {"sites": {"Zr1": {"Vzz_1e21_V_per_m2": 8.76, "asymmetry": 0.74, "isotope": "91Zr", "quadrupole_coupling_size_MHz": 37.3, "highest_NQR_line_MHz": 10.3}, "Zr2": {"Vzz_1e21_V_per_m2": -7.89, "asymmetry": 0.9, "isotope": "91Zr", "quadrupole_coupling_size_MHz": 33.6, "highest_NQR_line_MHz": 9.04}, "Zr3": {"Vzz_1e21_V_per_m2": 4.66, "asymmetry": 0.45, "isotope": "91Zr", "quadrupole_coupling_size_MHz": 19.8, "highest_NQR_line_MHz": 5.74}, "Pt": {"Vzz_1e21_V_per_m2": null}, "O": {"Vzz_1e21_V_per_m2": -1.49, "asymmetry": 0.99, "isotope": "17O", "quadrupole_coupling_size_MHz": 0.922, "highest_NQR_line_MHz": 0.244}}}, "structure": {"cell": {"a": 5.097, "b": 5.7, "c": 5.877, "alpha": 98.42, "beta": 113.19, "gamma": 89.99}, "sites": [["Zr", "2i", 0.0968, 0.6238, 0.2495], ["Zr", "2i", 0.2735, 0.17, 0.5275], ["Zr", "2i", 0.4299, 0.7121, 0.8481], ["Pt", "1a", 0, 0, 0], ["O", "1h", 0.5, 0.5, 0.5]], "relaxed_in": "r²SCAN", "starting_structure": "a calculated one from the Alexandria database"}, "ground_state": {"method": "r²SCAN", "program": "dft", "energy_above_hull_meV_per_atom": 107, "magnetic_order": "none"}, "notes_on_the_results": {"notes": ["In 10²¹ V/m², Vzz comes out as +15.7 (asymmetry 0.32) at Pt. That isn't given as a value, since it's what is left of large parts that cancel, on which our codes have disagreed.", "By Löwdin's projections, O's p orbital along the axis of Vzz holds 1.65 electrons, and the two across it 1.64 each on average. These counts move charge from anions to cations, so they compare only between sites with like neighbours, and to about 0.03 electron. In our tests an imbalance of under 0.2 electron followed the gradient poorly.", "At Zr1, Zr2 and Zr3, a coarser mesh of k-points may change the gradient by up to a quarter, or by 0.04 × 10²¹ V/m² where it is small.", "Where the asymmetry is near 1, Vzz's sign and axis say little."]}, "run_times": {"this_property": ["r²SCAN single point with electric field gradients, 2 runs (8 atoms): 54 s (1,386 k-points) and 91 s (2,704 k-points) on 16 vCPUs (Intel Xeon).", "r²SCAN single point (8 atoms, 640 k-points): 21 s on 16 vCPUs (AMD EPYC).", "Together these used 44 vCPU-minutes."]}}